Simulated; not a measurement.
{"formula": "PdGa2Br8", "space_group": "C2/m", "property": "refractive index and optical absorption", "method": {"name": "r²SCAN+rVV10 by independent particles, moved to HSE06's gap, without excitons, local fields, phonons or spin–orbit coupling", "program": "dft", "known_error": "In our tests on three crystals of molecules or rare-gas atoms the refractive index was 6 to 9% too high, partly because their relaxed cells are denser than the measured ones."}, "notes": ["The onsets rest on HSE06's gap, which is too narrow in such crystals, and leave out excitons, which lower a real edge and so take back much of that error, or reverse it. In our two tests, that gap lay 0.3 and 0.4 eV above the measured edge of absorption.", "Coordinates of k are in the reciprocal axes of the conventional cell."], "caution": "The crystal's structure or ground state is in some doubt; see the notes after the results.", "structure": {"cell": {"a": 12.584, "b": 7.721, "c": 7.033, "beta": 94.17}, "sites": [["Pd", "2a", 0, 0, 0], ["Ga", "4i", 0.2117, 0, 0.3354], ["Br", "4i", 0.1604, 0, 0.6419], ["Br", "4i", 0.3904, 0, 0.3084], ["Br", "8j", 0.1183, 0.2232, 0.1482]], "relaxed_in": "r²SCAN+rVV10", "starting_structure": "a measured one from the Crystallography Open Database"}, "values": {"refractive_index_at_long_wavelengths": 1.99, "electronic_permittivity": 3.95, "refractive_index_at_589_nm": 2.09, "refractive_index_at_589_nm_by_polarisation": {"at 30° from c": 1.93, "along b": 2.07, "at 34° from a": 2.25}, "birefringence_at_long_wavelengths": 0.229, "birefringence_at_589_nm": 0.315, "abbe_number": 10, "onset_of_direct_absorption_at_1_per_μm_eV": 2.77, "onset_above_band_gap_eV": 0.13, "onset_of_direct_absorption_at_10_per_μm_eV": 3.27, "direct_absorption_at_589_nm_per_μm": 0, "efficiency_of_an_ideal_solar_cell_0.5_μm_thick_by_direct_absorption_percent": 6.9}, "ground_state": {"method": "r²SCAN+rVV10", "program": "dft", "energy_above_hull_meV_per_atom": 1, "magnetic_order": "none"}, "notes_on_the_results": {"notes": ["Every transition is moved up by 1.09 eV, which makes the least direct gap 2.77 eV, as in HSE06. The band gap in HSE06 is 2.64 eV, and without phonons nothing is absorbed between the two.", "The transition across r²SCAN+rVV10's least direct gap, at a point near k = (0.13, 0.4, 0.28), is weak: its Kane energy 2|p|²/m is 0.03 eV, as a mean over polarisations. No transition at that point up to 3.0 eV higher has a mean Kane energy of 1 eV.", "Some polarisation reaches 1 per μm at 2.77 eV, and at 4.57 eV all of them do, a spread of 1.81 eV. The first polarisation lies nearly perpendicular to the bc plane and the last at 33° from c, 66° apart.", "Up to 10 eV, the mean ε₂, smoothed by 0.1 eV, has peaks of 2.1 at 3.7 eV, 2.6 at 5.1 eV, 2.8 at 6.2 eV and 4.9 at 8.3 eV.", "Sunlight (AM1.5G) offers 4.7 mA/cm² above the band gap of 2.64 eV, of which a film 500 nm thick on a mirror, with no reflection at its front, absorbs 3.2 by direct transitions. With only the radiative loss of a perfect absorber with that gap, a film's efficiency would be 6.9%.", "The remaining notes are on the crystal's structure and ground state.", "Its volume ends 7% smaller than in the measured structure from which it began. The calculation leaves out thermal and zero-point expansion.", "In our tests on crystals of molecules, so narrow a gap in r²SCAN+rVV10 was typically 25 to 40% narrower than HSE06's."]}, "run_times": {"this_property": ["HSE06 single point with band energies (11 atoms, 36 k-points, bands at 6 k-points): 18 s on 16 vCPUs (AMD EPYC).", "r²SCAN+rVV10 single point with independent-particle optics (11 atoms, 50 k-points, 115 bands, k·p interpolation between the k-points): 63 s on 4 vCPUs (AMD EPYC).", "r²SCAN+rVV10 single point with independent-particle optics (11 atoms, 50 k-points, 1 k-point for the optics, 27 empty bands): 32 s on 4 vCPUs (AMD EPYC).", "Together these used 11 vCPU-minutes."]}}